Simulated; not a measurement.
{"material": "amorphous SiO₂/largely crystalline HfO₂ with an oxide layer of 50% B and 50% In", "family": "dipole layers between amorphous silica and largely crystalline hafnia", "design": {"dopant": "B", "codopant": "In", "share": 50}, "added_cations_1e14_per_cm2": {"B": 3.63, "In": 3.63}, "method": "Learned potentials made this structure. NEP89 quenched the two films, and PET-MAD relaxed them, and then, with every mass set to 25 u, melted the middle of the stack at 5000 K, held it at 3200 K for 4.5 ps, cooled it to 1400 K in 9 ps and then to 100 K, and relaxed it. r²SCAN at 500 eV (PAW, Γ point, dipole correction) then relaxed it for up to 12 steps, towards 0.12 eV/Å. Atoms tagged 0 stayed where the potentials put them, and those tagged 2 moved as one body. The undoped stacks' and crystalline oxides' values were calculated beforehand in the DFT code, with the same PAW files. A threshold shift is the vacuum step of a blank, which is the same stack with a layer of HfO₂, less this stack's.", "check_against_measurements": "This method missed its check: for six elements, differences between mean shifts were 0.32 V off, where 0.25 was allowed and predicting no change gives 0.44. That supports a large change's direction, and not its size. The other quantities are unchecked. No measured shift was compared for B. No measured shift was compared for In.", "limits": "There is no silicon channel, gate metal or fixed charge, and the layer was put at the interface by hand. The potentials have no explicit long-range electrostatics. PET-MAD's energies favour large dipoles more than r²SCAN's do, so it probably exaggerates differences between layers. The slab's free faces can set its gap. The melt's height is fixed by an assumed volume for each oxide, which the added thickness mostly repeats.", "note": "This is one small glass. Its step scatters from glass to glass by 0.6 to 1.2 V, depending on the layer, so only the mean of many is a prediction. A state's shares are as the DFT code divides it among the atoms, and another division would give other shares.", "zero_of_the_shifts": "The blank only adds HfO₂ to HfO₂, which should shift nothing, yet its vacuum step lies 0.26 ± 0.05 V from that of the stack with no layer, for an unknown cause. So the zero of these shifts is unsure by about that much, and those from the blank were mostly more negative than the measured ones. This layer's mean shift is negative from the blank and positive from the stack with no layer, so the calculation doesn't show which way it moves a threshold.", "threshold_shift_of_all_cells_V": {"mean": -0.071, "standard_error": 0.074, "cells": 126, "mean_from_the_stack_with_no_layer": 0.189}, "r2SCAN": {"vacuum_step_hafnia_less_silica_eV": -2.158, "slab_gap_eV": 3.806, "highest_filled_state_shares": {"Si": 0.02, "O": 0.96, "Hf": 0.01, "B": 0.0, "In": 0.01}, "lowest_empty_state_shares": {"Si": 0.03, "O": 0.55, "Hf": 0.07, "B": 0.03, "In": 0.31}, "threshold_shift_V": 0.066, "largest_force_left_eV_per_angstrom": 0.11, "dopants": {"B": {"effective_coordination_number": 2.94, "oxygen_bond_angstrom": 1.373, "share_of_its_oxygens_on_Si": 0.17, "share_of_its_oxygens_on_Hf": 0.58}, "In": {"effective_coordination_number": 4.3, "oxygen_bond_angstrom": 2.101, "share_of_its_oxygens_on_Si": 0.4, "share_of_its_oxygens_on_Hf": 0.47}}, "Si_O_Si_bridges": 42, "oxygens_on_one_Si": 12, "O_O_bonds": 0}, "structure_from_the_learned_potentials": {"cell_angstrom": [10.5, 10.5, 29.0], "elements": "Si O Si Si Si O O O O Si O O Si O O O O O Si O O Si O O Si Si O Si O Si O O O O Si O O Si O Si O O O Si Si O Si Si Si O Si O O O Si O O O O O O O O Si O O O O O Si O O O Hf Hf Hf Hf Hf Hf O Hf O Hf O O O O O Hf Hf O O O O Hf O O O Hf O O O O O Hf O O O O Hf Hf Hf Hf O O O O O O O O Hf O Hf O O O Hf O O O O Hf O O O O Hf O Hf O O Hf O O O O O B In O O O In O O O In In B O B B O", "tags": "11110110001110111110001100100110001001000111100100111100011001000011011112122121111121212221122221111212121121221211221111211221112211222222122211111111111111111111", "positions_angstrom": [[8.98, 9.016, 11.809], [9.937, 10.313, 11.698], [6.036, 9.263, 11.106], [2.613, 7.822, 9.49], [8.864, 7.868, 6.455], [10.476, 2.377, 11.866], [2.008, 7.224, 10.883], [5.533, 2.681, 6.793], [7.373, 4.471, 6.153], [2.384, 2.802, 9.008], [1.146, 9.593, 17.623], [9.142, 3.957, 10.388], [4.487, 4.528, 11.928], [10.433, 10.126, 8.683], [3.24, 9.342, 9.576], [8.841, 1.286, 9.894], [9.021, 8.091, 10.468], [3.174, 1.572, 9.775], [7.844, 7.532, 9.49], [9.747, 3.645, 5.504], [7.304, 3.575, 8.597], [9.928, 2.061, 5.884], [4.816, 5.342, 13.365], [2.346, 4.106, 15.802], [4.35, 5.27, 8.912], [6.373, 3.944, 7.303], [9.314, 8.305, 13.197], [0.784, 9.171, 7.671], [3.167, 4.187, 8.793], [1.841, 5.954, 11.901], [0.459, 5.135, 11.673], [6.188, 0.344, 5.774], [8.029, 0.079, 7.619], [1.421, 7.861, 8.357], [0.116, 3.72, 10.971], [2.064, 2.247, 7.545], [4.922, 0.519, 8.126], [4.881, 2.093, 13.638], [10.311, 8.581, 6.534], [8.949, 4.845, 6.285], [3.718, 6.763, 8.992], [2.006, 6.451, 13.416], [7.416, 9.526, 11.911], [8.442, 4.593, 9.121], [4.103, 0.252, 9.501], [1.906, 10.106, 6.988], [2.13, 1.106, 6.412], [9.31, 1.293, 11.461], [5.07, 1.144, 6.626], [5.334, 5.141, 7.644], [4.891, 9.325, 13.692], [4.971, 8.682, 12.188], [5.326, 0.105, 10.553], [7.729, 5.942, 9.631], [7.746, 10.481, 6.013], [3.649, 1.097, 5.828], [9.071, 6.394, 5.78], [5.07, 4.959, 10.427], [4.761, 2.93, 12.233], [9.815, 1.931, 7.513], [0.899, 1.515, 5.413], [4.902, 0.467, 13.561], [9.45, 4.824, 7.842], [9.256, 0.728, 8.452], [8.181, 7.773, 7.94], [7.981, 8.925, 5.574], [2.907, 4.76, 11.673], [8.054, 1.621, 12.394], [8.751, 1.072, 5.296], [8.93, 5.1, 15.083], [6.43, 8.228, 9.908], [1.065, 3.262, 9.766], [3.62, 1.031, 17.917], [7.074, 9.093, 23.274], [5.207, 7.045, 18.071], [8.824, 6.509, 22.176], [5.322, 1.257, 22.173], [6.914, 4.623, 19.62], [5.322, 6.506, 22.177], [4.605, 3.699, 16.406], [8.438, 7.424, 18.39], [6.982, 5.928, 18.09], [8.026, 8.269, 14.694], [1.716, 6.325, 20.034], [1.821, 10.388, 23.644], [10.467, 0.992, 18.015], [0.077, 5.1, 21.696], [10.24, 3.753, 17.688], [0.073, 9.095, 23.275], [1.822, 6.507, 22.18], [0.07, 10.349, 21.691], [1.805, 8.956, 19.952], [1.727, 3.784, 19.56], [3.571, 10.344, 21.689], [0.073, 3.843, 23.277], [7.074, 2.37, 21.885], [1.82, 2.694, 23.701], [6.644, 8.45, 18.711], [0.251, 10.243, 19.616], [5.285, 6.213, 20.009], [9.075, 9.03, 19.433], [8.824, 7.944, 23.702], [3.604, 2.507, 14.576], [5.322, 10.385, 23.646], [7.251, 10.195, 19.542], [0.074, 7.626, 21.885], [8.752, 1.831, 16.215], [1.708, 7.101, 16.295], [8.821, 10.386, 23.65], [2.038, 7.675, 18.453], [8.824, 1.258, 22.175], [3.573, 9.093, 23.274], [8.887, 2.354, 18.314], [1.823, 7.947, 23.704], [6.994, 2.99, 18.302], [3.384, 6.093, 18.141], [7.075, 10.343, 21.69], [3.572, 7.619, 21.888], [5.001, 3.69, 19.575], [8.824, 1.038, 20.014], [5.425, 0.6, 19.904], [3.352, 4.82, 19.691], [0.072, 2.377, 21.882], [3.459, 10.39, 19.491], [3.884, 8.616, 18.412], [7.074, 7.62, 21.886], [8.82, 5.135, 23.647], [3.21, 6.844, 14.881], [8.202, 10.268, 15.315], [8.621, 7.834, 16.51], [5.323, 2.693, 23.699], [3.569, 5.092, 21.694], [0.061, 4.876, 19.483], [8.879, 6.248, 20.008], [7.07, 5.094, 21.691], [3.572, 2.37, 21.886], [5.321, 5.135, 23.649], [3.571, 3.842, 23.277], [8.824, 2.694, 23.703], [1.82, 1.259, 22.172], [7.812, 4.357, 15.984], [5.323, 7.944, 23.7], [7.073, 3.841, 23.275], [1.823, 5.136, 23.656], [10.268, 5.86, 15.646], [6.194, 2.714, 14.398], [3.583, 8.674, 14.415], [6.143, 8.74, 14.51], [0.806, 0.336, 17.076], [8.207, 2.282, 14.25], [9.723, 3.782, 14.418], [0.126, 6.576, 17.933], [7.657, 0.41, 17.661], [5.11, 2.316, 17.958], [7.975, 6.149, 14.28], [1.121, 0.972, 15.946], [8.848, 3.756, 19.817], [6.013, 4.886, 15.113], [0.63, 2.985, 15.903], [8.196, 0.553, 16.381], [1.834, 0.99, 20.092], [3.499, 3.413, 15.606], [0.489, 6.496, 16.562], [4.945, 6.528, 16.034]]}, "structure_after_r2SCAN": {"cell_angstrom": [10.5, 10.5, 29.0], "elements": "Si O Si Si Si O O O O Si O O Si O O O O O Si O O Si O O Si Si O Si O Si O O O O Si O O Si O Si O O O Si Si O Si Si Si O Si O O O Si O O O O O O O O Si O O O O O Si O O O Hf Hf Hf Hf Hf Hf O Hf O Hf O O O O O Hf Hf O O O O Hf O O O Hf O O O O O Hf O O O O Hf Hf Hf Hf O O O O O O O O Hf O Hf O O O Hf O O O O Hf O O O O Hf O Hf O O Hf O O O O O B In O O O In O O O In In B O B B O", "tags": "11110110001110111110001100100110001001000111100100111100011001000011011112122121111121212221122221111212121121221211221111211221112211222222122211111111111111111111", "positions_angstrom": [[8.992, 9.001, 11.812], [9.883, 10.336, 11.701], [6.021, 9.233, 11.129], [2.623, 7.839, 9.469], [8.864, 7.868, 6.455], [10.42, 2.384, 11.889], [1.992, 7.269, 10.858], [5.533, 2.681, 6.793], [7.373, 4.471, 6.153], [2.384, 2.802, 9.008], [1.077, 9.739, 17.455], [9.115, 3.911, 10.365], [4.423, 4.54, 11.86], [10.433, 10.126, 8.683], [3.257, 9.352, 9.571], [8.818, 1.283, 9.878], [9.024, 8.116, 10.452], [3.191, 1.577, 9.776], [7.849, 7.532, 9.487], [9.747, 3.645, 5.504], [7.304, 3.575, 8.597], [9.928, 2.061, 5.884], [4.71, 5.368, 13.279], [2.203, 4.282, 15.566], [4.35, 5.27, 8.912], [6.373, 3.944, 7.303], [9.361, 8.294, 13.19], [0.784, 9.171, 7.671], [3.167, 4.187, 8.793], [1.785, 5.97, 11.814], [0.409, 5.157, 11.57], [6.188, 0.344, 5.774], [8.029, 0.079, 7.619], [1.421, 7.861, 8.357], [0.086, 3.701, 10.952], [2.064, 2.247, 7.545], [4.922, 0.519, 8.126], [4.72, 2.11, 13.562], [10.311, 8.581, 6.534], [8.949, 4.845, 6.285], [3.718, 6.763, 8.992], [1.878, 6.439, 13.339], [7.389, 9.413, 12.015], [8.439, 4.592, 9.112], [4.126, 0.259, 9.508], [1.906, 10.106, 6.988], [2.13, 1.106, 6.412], [9.259, 1.307, 11.443], [5.07, 1.144, 6.626], [5.334, 5.141, 7.644], [4.732, 9.353, 13.656], [4.909, 8.674, 12.17], [5.358, 0.094, 10.557], [7.75, 5.944, 9.65], [7.746, 10.481, 6.013], [3.649, 1.097, 5.828], [9.071, 6.394, 5.78], [5.074, 4.966, 10.403], [4.667, 2.941, 12.154], [9.815, 1.931, 7.513], [0.899, 1.515, 5.413], [4.69, 0.489, 13.487], [9.45, 4.824, 7.842], [9.256, 0.728, 8.452], [8.181, 7.773, 7.94], [7.981, 8.925, 5.574], [2.855, 4.788, 11.572], [7.952, 1.622, 12.302], [8.751, 1.072, 5.296], [8.775, 5.209, 14.879], [6.437, 8.218, 9.927], [1.057, 3.212, 9.78], [3.516, 1.096, 17.704], [6.923, 9.143, 23.071], [5.064, 7.145, 17.894], [8.673, 6.559, 21.972], [5.171, 1.307, 21.97], [6.781, 4.711, 19.418], [5.171, 6.556, 21.974], [4.423, 3.812, 16.255], [8.288, 7.505, 18.205], [6.836, 6.012, 17.886], [7.888, 8.39, 14.53], [1.572, 6.386, 19.841], [1.67, 10.438, 23.441], [10.305, 1.069, 17.822], [-0.074, 5.15, 21.493], [10.119, 3.85, 17.491], [-0.078, 9.145, 23.072], [1.671, 6.557, 21.977], [-0.082, 10.399, 21.488], [1.629, 9.018, 19.771], [1.585, 3.859, 19.364], [3.42, 10.394, 21.486], [-0.078, 3.893, 23.074], [6.923, 2.42, 21.682], [1.669, 2.744, 23.498], [6.493, 8.543, 18.516], [0.098, 10.315, 19.414], [5.145, 6.285, 19.814], [8.911, 9.118, 19.241], [8.673, 7.994, 23.499], [3.423, 2.579, 14.45], [5.171, 10.435, 23.443], [7.098, 10.284, 19.335], [-0.077, 7.676, 21.682], [8.643, 1.931, 16.042], [1.508, 7.216, 16.15], [8.67, 10.436, 23.447], [1.891, 7.752, 18.274], [8.673, 1.308, 21.972], [3.422, 9.143, 23.07], [8.759, 2.444, 18.124], [1.672, 7.997, 23.5], [6.866, 3.085, 18.103], [3.235, 6.184, 17.949], [6.924, 10.393, 21.486], [3.421, 7.669, 21.685], [4.861, 3.765, 19.357], [8.666, 1.121, 19.819], [5.269, 0.68, 19.723], [3.212, 4.886, 19.481], [-0.079, 2.427, 21.679], [3.302, 10.473, 19.272], [3.73, 8.695, 18.242], [6.923, 7.67, 21.683], [8.669, 5.185, 23.444], [3.038, 6.85, 14.804], [8.1, 10.384, 15.115], [8.488, 7.948, 16.328], [5.172, 2.743, 23.496], [3.418, 5.142, 21.49], [-0.077, 4.954, 19.282], [8.703, 6.317, 19.819], [6.919, 5.144, 21.488], [3.421, 2.42, 21.683], [5.17, 5.185, 23.446], [3.42, 3.892, 23.074], [8.673, 2.744, 23.5], [1.669, 1.309, 21.968], [7.693, 4.422, 15.794], [5.172, 7.994, 23.497], [6.922, 3.891, 23.072], [1.672, 5.186, 23.453], [10.096, 5.953, 15.485], [6.023, 2.705, 14.356], [3.41, 8.674, 14.315], [5.974, 8.854, 14.539], [0.703, 0.474, 16.899], [8.044, 2.392, 14.109], [9.571, 3.905, 14.197], [-0.065, 6.673, 17.771], [7.504, 0.508, 17.456], [4.996, 2.395, 17.723], [7.787, 6.26, 14.123], [1.034, 1.135, 15.792], [8.717, 3.837, 19.624], [5.879, 4.966, 14.998], [0.486, 3.128, 15.677], [8.076, 0.655, 16.191], [1.679, 1.064, 19.884], [3.336, 3.53, 15.431], [0.29, 6.615, 16.402], [4.817, 6.605, 15.894]]}, "run_times": ["melt and quench of 2 cells with the learned potential PET-MAD, 64 runs (164 atoms): 2,041 to 6,182 s each on 4 vCPUs (AMD EPYC, Intel Xeon).", "r²SCAN relaxation, 128 runs (164 atoms): 115 to 1,090 s each on 16 vCPUs (AMD EPYC, Intel Xeon).", "HSE06 single point, 4 runs (164 atoms): 442 to 849 s each on 16 vCPUs (AMD EPYC, Intel Xeon)."]}